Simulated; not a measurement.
{"formula": "PrMgNi4", "space_group": "F-43m", "property": "relaxed structure and formation energy", "method": {"name": "r²SCAN", "program": "our DFT code", "known_error": "On magnetic metals in our tests, it missed measured formation enthalpies by 0.08 eV per atom and volumes by 2% on average. Its competing phases and elements may have used one too. Put on one zero, their energies agreed within 0.13 meV per atom in nine of ten, but about one magnetic run in fifty ended in another state."}, "notes": ["A learned potential took the relaxation's first steps, and DFT finished it. No distortion of lower symmetry was looked for, except any that an order of spins or orbitals brings, so the crystal may be unstable against one.", "The hull is built from a list of measured and predicted phases of these elements, in the same method. Most of those were relaxed by a learned potential and then loosely by DFT, which in a few left the potential's cell as it was.", "The states at the Fermi level are averaged over about 0.1 eV.", "The formation energy is relative to double hcp Pr, hcp Mg and ferromagnetic fcc Ni.", "Our list of phases has no other structure of this formula, so none was compared.", "Pr is calculated as trivalent, with its 4f electrons held in the core, so their moment and levels are left out. Its PAW file is pslibrary's, regenerated with an added f projector that was set by agreement with VASP.", "Holding 4f in the core leaves false steps in formation energy from one lanthanide to the next. The energy above the hull mostly cancels these steps. A frozen 4f shell overstates the lanthanides' contraction. In our r²SCAN tests against measured cells, insulators' volumes were typically 2% too large with Pr or Nd and 1 to 2% too small with Dy to Tm, against 0.5% too large with Y, La or Lu."], "caution": "Some of these results are doubtful; see the notes after them.", "structure": {"cell": {"a": 7.058}, "sites": [["Pr", "4a", 0, 0, 0], ["Mg", "4c", 0.25, 0.25, 0.25], ["Ni", "16e", 0.6231, 0.6231, 0.6231]], "relaxed_in": "r²SCAN", "before_relaxation": {"source": "a calculated one from the Materials Project", "space_group": "F-43m", "cell": {"a": 7.049}, "sites": [["Pr", "4a", 0, 0, 0], ["Mg", "4c", 0.25, 0.25, 0.25], ["Ni", "16e", 0.6233, 0.6233, 0.6233]]}}, "values": {"formation_energy_eV_per_atom": -0.243, "energy_above_hull_meV_per_atom": 0, "band_gap_eV": 0.0, "states_at_fermi_level_per_eV_per_atom": 0.56, "unenhanced_sommerfeld_coefficient_mJ_per_K2_per_mol_of_atoms": 1.33, "density_g_per_cm3": 7.56, "volume_Å3_per_atom": 14.65, "magnetic_order_without_4f_moments": "ferromagnetic", "kind_of_order_is_decided_in_this_method": false, "net_moment_without_4f_moments_μB_per_formula_unit": 0.68, "dimensions_of_bonding": 3, "is_polar": false, "nearest_neighbours_Å": {"Ni–Ni": 2.46, "Mg–Ni": 2.92, "Pr–Ni": 2.93}, "neighbours": {"Pr": "12 Ni at 2.93 Å and 4 Mg at 3.06 Å", "Mg": "12 Ni at 2.92 Å and 4 Pr at 3.06 Å", "Ni": "6 Ni (3 at 2.46 and 3 at 2.53 Å), 3 Mg at 2.92 Å and 3 Pr at 2.93 Å [icosahedron]"}, "lowest_mixture_of_other_formulas": [{"formula": "Pr2MgNi9", "space_group": "R3m", "share_of_atoms": 0.769, "formation_energy_eV_per_atom": -0.224, "structure_is_from": "the Materials Project"}, {"formula": "PrMg2Ni", "space_group": "Cmcm", "share_of_atoms": 0.154, "formation_energy_eV_per_atom": -0.192, "structure_is_by_analogy": true}, {"formula": "MgNi2", "space_group": "P6_3/mmc", "share_of_atoms": 0.077, "formation_energy_eV_per_atom": -0.167, "structure_is_from": "the Materials Project"}], "energy_above_that_mixture_meV_per_atom": -29}, "notes_on_the_results": {"notes": ["The relaxed crystal is itself among the listed phases, one from the Materials Project, and the Materials Project or the COD lists a sample in its space group.", "The magnetic order is undecided, since the lowest states are too close to rank with confidence. DFT often gives a metal weak moments, outside its 4f shells, that the real one lacks, so this one's may not be real."]}, "run_times": {"relaxation_and_ground_state": ["Our DFT code, r²SCAN single point, 13 runs: from 7 s (6 atoms, 5×5×5 k-mesh, spin-polarised) to 87 s (12 atoms, 216 k-points, spin-polarised, light settings) on 4 vCPUs (AMD EPYC), summing to 5.5 min.", "Our DFT code, r²SCAN relaxation (6 atoms, 432 k-points, spin-polarised, 4 steps): 18 s on 4 vCPUs (AMD EPYC).", "Our DFT code, r²SCAN single point with band energies (6 atoms, 1,024 k-points, bands at 96 k-points, spin-polarised): 25 s on 4 vCPUs (AMD EPYC).", "Together these used 25 vCPU-minutes."]}}